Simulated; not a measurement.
{"material": "ScNi₂ on O-terminated diamond(110)", "family": "contacts to diamond", "design": {"semiconductor": "diamond", "face": "(110)", "contact": "ScNi2", "termination": "O"}, "name": "ScNi₂ on O-terminated diamond(110)", "semiconductor": "diamond", "semiconductor_face": "(110)", "contact": "ScNi2", "contact_structure": "relaxed from COD 1522484", "contact_space_group": "Fd-3m", "spin": "none, so any magnetic order is left out", "terminating_element": "O", "segregated_element": null, "method": "Periodic cells of alternating semiconductor and contact, each with two interfaces and its own orientation of the contact, which takes the strain. The learned potential PET-MAD chose each cell's endings and arrangement. Our DFT code then relaxed all but the semiconductor's middle in r²SCAN (PAW, 480 eV). A barrier joins r²SCAN's Fermi level to the bulk's HSE06 band edges through the electrostatic potential in that middle, with spin–orbit coupling in the valence edge. It and the interface energy are means of the cell's two interfaces. The interface energy is against the bulk semiconductor and the strained contact, whose strain energy is the learned potential's, at the chemical potentials given, which are in the middle of any range that is left free, and against the pure element for any added atoms. That with no reservoir has each cell at the potentials that favour it least, of those that the two crystals allow. A relaxation has settled once its forces are under 0.12 eV/Å and the next step promises under 0.03 eV, or once they are under 0.35 eV/Å and two steps have gained under 0.03 eV.", "check_against_measurements": {"summary": "This method failed its comparison with measurements on such contacts. Against published hole barriers of 38 contacts on bare or terminated diamond, it was 0.62 eV off (root mean square), and 0.31 eV too high on average. The difference between two contacts or terminations was 0.66 eV off, which ties with the 0.67 eV of predicting none. Compounds and interface energies are unchecked. That comparison came before terminated faces were made to keep their order, and a rerun of most of those cases was no better. The calculated gap is 5.30 eV, against a measured 5.47 (as quoted by Baumann and Nemanich, Journal of Applied Physics 83, 2072, 1998). So these values are this method's, and aren't known to be a real contact's.", "properties": {}}, "notes": ["with one cell, the barrier is that of the arrangement found, and another search could give a different one", "the interface energy includes the added atoms' binding, against their own gas or crystal, so it can be negative", "every interface is clean and at 0 K; the search lets the outer 3 to 4 Å of each crystal mix, which for a reactive metal can take up most or all of the contact, as that may be only 11 Å thick", "the search is short and can miss the lowest arrangement, and the barriers have no image lowering or band bending", "the k-mesh is shifted to leave out the zone's centre, so states at a band's very edge aren't sampled; a negative barrier means that the Fermi level lies in the band, and its size is rough", "VASP supplied the band edges' small steps from the k-mesh to the true extrema, and the spin–orbit shift", "each face has one terminating atom for each of its outer atoms, and the search favoured arrangements that keep that layer on it under the contact"], "caution": "Some of these results are doubtful; see the notes after them.", "electron_barrier_eV": 3.27, "hole_barrier_eV": 2.03, "hse06_band_gap_eV": 5.3, "interface_energy_J_per_m2": -2.65, "interface_energy_with_no_reservoir_J_per_m2": -2.48, "values_are": "means over the cells", "cells_without_a_result": 0, "barrier_standard_error_eV": 0.52, "barrier_standard_error_is": "from the 0.52 eV by which such a contact's cells usually scatter", "chemical_potentials_against_the_elements_eV": {"C": 0.0, "Sc": -0.75, "Ni": -0.38}, "cells": [{"contact_face": "(110)", "contact_strains_percent": [4.0, 4.0], "area_angstrom2": 35.9, "formula": "C120Ni22O16Sc12", "electron_barrier_eV": 3.27, "hole_barrier_eV": 2.03, "interface_energy_J_per_m2": -2.65, "rough_electron_barriers_at_the_semiconductors_upper_and_lower_faces_from_the_field_in_its_middle_eV": [3.16, 3.37], "k_mesh": [6, 4, 1], "largest_force_eV_per_angstrom": 0.339, "relaxation_settled": true, "thickest_mixed_layer_angstrom": 0.0, "contact_atoms": 34, "contact_atoms_over_3.6_angstrom_from_the_semiconductors": 27, "structure_from_the_learned_potential": {"lattice_angstrom": [[5.035, 0.0, 0.0], [0.0, 7.121, 0.0], [-0.334, 0.511, 35.689]], "species": ["Ni", "Sc", "Ni", "Sc", "Ni", "Ni", "Ni", "O", "Ni", "Sc", "Sc", "O", "O", "O", "O", "O", "O", "O", "C", "C", "C", "C", "C", "C", "C", "C", "C", "C", "C", "C", "C", "C", "C", "C", "C", "C", "C", "C", "C", "C", "C", "C", "C", "C", "C", "C", "C", "C", "C", "C", "C", "C", "C", "C", "C", "C", "C", "C", "C", "C", "C", "C", "C", "C", "C", "C", "C", "C", "C", "C", "C", "C", "C", "C", "C", "C", "C", "C", "C", "C", "C", "C", "C", "C", "C", "C", "C", "C", "C", "C", "C", "C", "C", "C", "C", "C", "C", "C", "C", "C", "C", "C", "C", "C", "C", "C", "C", "C", "C", "C", "C", "C", "C", "C", "C", "C", "C", "C", "C", "C", "C", "C", "C", "C", "C", "C", "C", "C", "C", "C", "C", "C", "C", "C", "C", "C", "C", "C", "O", "O", "O", "O", "O", "O", "O", "Sc", "Sc", "Ni", "Ni", "O", "Ni", "Ni", "Sc", "Sc", "Ni", "Ni", "Ni", "Ni", "Ni", "Ni", "Sc", "Sc", "Ni", "Ni", "Ni", "Ni", "Sc", "Sc", "Ni", "Ni"], "cartesian_positions_angstrom": [[3.033, 4.312, -13.568], [4.27, 6.913, -13.562], [0.483, 4.305, -13.568], [1.758, 1.731, -13.528], [1.793, 6.056, -12.488], [4.216, 2.415, -12.554], [0.234, 0.705, -11.361], [1.65, 1.813, -11.551], [2.999, 0.559, -11.245], [2.268, 3.514, -10.828], [4.804, 5.437, -10.813], [3.58, 4.555, -9.589], [1.175, 4.654, -9.567], [2.591, 6.778, -9.561], [3.892, 1.789, -9.347], [0.135, 6.853, -9.551], [4.982, 2.66, -9.304], [1.932, 2.29, -8.897], [2.604, 0.134, -8.294], [3.642, 4.222, -8.256], [1.155, 4.319, -8.212], [0.122, 0.211, -8.29], [3.864, 0.984, -8.145], [1.438, 1.093, -8.093], [4.935, 3.458, -8.104], [2.336, 3.376, -8.018], [3.746, 5.337, -7.056], [1.244, 5.354, -7.038], [5.055, 6.237, -7.045], [2.522, 6.23, -7.041], [1.272, 1.78, -6.793], [3.783, 1.79, -6.862], [2.497, 2.653, -6.764], [5.022, 2.648, -6.846], [2.516, 7.094, -5.698], [1.257, 4.472, -5.687], [3.772, 0.859, -5.664], [2.521, 3.59, -5.619], [3.776, 4.475, -5.688], [5.028, 7.095, -5.697], [1.252, 0.851, -5.63], [5.033, 3.584, -5.65], [1.255, 5.349, -4.419], [3.775, 5.355, -4.419], [3.776, 1.772, -4.403], [2.515, 6.23, -4.425], [1.257, 1.774, -4.389], [5.032, 2.671, -4.394], [5.033, 6.228, -4.423], [2.52, 2.677, -4.382], [0.0, 0.0, -3.147], [3.777, 4.451, -3.147], [0.0, 3.561, -3.147], [3.777, 0.89, -3.147], [2.518, 0.0, -3.147], [1.259, 4.451, -3.147], [2.518, 3.561, -3.147], [1.259, 0.89, -3.147], [1.259, 1.78, -1.888], [0.0, 6.231, -1.888], [1.259, 5.341, -1.888], [0.0, 2.67, -1.888], [3.777, 1.78, -1.888], [2.518, 6.231, -1.888], [3.777, 5.341, -1.888], [2.518, 2.67, -1.888], [2.518, 3.561, -0.629], [1.259, 0.89, -0.629], [2.518, 0.0, -0.629], [1.259, 4.451, -0.629], [0.0, 3.561, -0.629], [3.777, 0.89, -0.629], [0.0, 0.0, -0.629], [3.777, 4.451, -0.629], [3.777, 5.341, 0.629], [2.518, 2.67, 0.629], [3.777, 1.78, 0.629], [2.518, 6.231, 0.629], [1.259, 5.341, 0.629], [0.0, 2.67, 0.629], [1.259, 1.78, 0.629], [0.0, 6.231, 0.629], [0.0, 0.0, 1.888], [3.777, 4.451, 1.888], [0.0, 3.561, 1.888], [3.777, 0.89, 1.888], [2.518, 0.0, 1.888], [1.259, 4.451, 1.888], [2.518, 3.561, 1.888], [1.259, 0.89, 1.888], [1.259, 1.78, 3.147], [0.0, 6.231, 3.147], [1.259, 5.341, 3.147], [0.0, 2.67, 3.147], [3.777, 1.78, 3.147], [2.518, 6.231, 3.147], [3.777, 5.341, 3.147], [2.518, 2.67, 3.147], [1.26, 4.451, 4.402], [2.522, 0.002, 4.399], [5.035, 0.003, 4.402], [3.779, 0.896, 4.406], [3.779, 4.447, 4.4], [5.04, 3.56, 4.41], [2.517, 3.561, 4.408], [1.26, 0.89, 4.413], [2.523, 6.236, 5.649], [5.039, 6.237, 5.654], [1.261, 5.341, 5.652], [3.782, 1.786, 5.67], [3.782, 5.337, 5.645], [0.006, 2.665, 5.682], [2.521, 2.668, 5.677], [1.262, 1.788, 5.682], [5.041, 7.142, 6.907], [2.526, 0.021, 6.895], [3.785, 0.914, 6.925], [3.783, 4.431, 6.888], [1.26, 4.44, 6.91], [2.516, 3.554, 6.944], [5.045, 3.552, 6.952], [1.263, 0.907, 6.947], [2.523, 6.22, 8.086], [3.806, 5.343, 8.107], [5.033, 6.221, 8.11], [1.27, 5.358, 8.117], [3.769, 1.81, 8.231], [2.522, 2.667, 8.259], [5.053, 2.666, 8.275], [1.257, 1.789, 8.295], [3.837, 4.456, 9.249], [2.506, 7.043, 9.32], [4.949, 7.043, 9.363], [3.725, 0.843, 9.393], [1.341, 4.564, 9.385], [1.216, 0.729, 9.499], [2.604, 3.72, 9.51], [0.057, 3.782, 9.662], [2.657, 6.145, 10.427], [4.702, 6.338, 10.497], [1.476, 5.39, 10.529], [3.685, 1.394, 10.632], [1.184, 1.077, 10.833], [2.672, 3.398, 10.836], [0.114, 3.393, 10.984], [1.653, 2.435, 12.07], [4.507, 0.399, 12.04], [0.211, 4.635, 12.69], [2.49, 4.732, 12.806], [3.879, 5.873, 12.959], [3.942, 2.977, 13.868], [1.393, 6.497, 13.933], [3.957, 5.833, 14.924], [1.418, 3.857, 14.932], [0.184, 1.26, 14.985], [2.662, 1.256, 15.01], [3.943, 3.021, 16.177], [1.418, 6.629, 16.237], [2.68, 4.81, 17.368], [0.163, 4.804, 17.372], [3.942, 0.418, 17.363], [1.429, 2.106, 17.349], [1.422, 6.579, 18.56], [3.939, 3.017, 18.514], [0.161, 1.25, 19.711], [2.678, 1.244, 19.712], [1.425, 3.968, 19.72], [3.945, 5.66, 19.718], [3.938, 3.086, 20.841], [1.413, 6.568, 20.892]]}, "structure_relaxed_in_r2scan": {"lattice_angstrom": [[5.035, 0.0, 0.0], [0.0, 7.121, 0.0], [-0.317, 0.601, 35.837]], "species": ["Ni", "Sc", "Ni", "Sc", "Ni", "Ni", "Ni", "O", "Ni", "Sc", "Sc", "O", "O", "O", "O", "O", "O", "O", "C", "C", "C", "C", "C", "C", "C", "C", "C", "C", "C", "C", "C", "C", "C", "C", "C", "C", "C", "C", "C", "C", "C", "C", "C", "C", "C", "C", "C", "C", "C", "C", "C", "C", "C", "C", "C", "C", "C", "C", "C", "C", "C", "C", "C", "C", "C", "C", "C", "C", "C", "C", "C", "C", "C", "C", "C", "C", "C", "C", "C", "C", "C", "C", "C", "C", "C", "C", "C", "C", "C", "C", "C", "C", "C", "C", "C", "C", "C", "C", "C", "C", "C", "C", "C", "C", "C", "C", "C", "C", "C", "C", "C", "C", "C", "C", "C", "C", "C", "C", "C", "C", "C", "C", "C", "C", "C", "C", "C", "C", "C", "C", "C", "C", "C", "C", "C", "C", "C", "C", "O", "O", "O", "O", "O", "O", "O", "Sc", "Sc", "Ni", "Ni", "O", "Ni", "Ni", "Sc", "Sc", "Ni", "Ni", "Ni", "Ni", "Ni", "Ni", "Sc", "Sc", "Ni", "Ni", "Ni", "Ni", "Sc", "Sc", "Ni", "Ni"], "cartesian_positions_angstrom": [[2.999, 4.205, -13.608], [4.242, 6.798, -13.638], [0.439, 4.197, -13.582], [1.728, 1.645, -13.479], [1.774, 5.941, -12.527], [4.181, 2.339, -12.588], [0.25, 0.628, -11.476], [1.657, 1.777, -11.457], [2.998, 0.455, -11.345], [2.241, 3.508, -10.841], [4.796, 5.451, -10.788], [3.58, 4.521, -9.595], [1.182, 4.666, -9.556], [2.588, 6.773, -9.541], [3.88, 1.81, -9.35], [0.133, 6.857, -9.546], [4.996, 2.633, -9.293], [1.934, 2.305, -8.898], [2.611, 0.138, -8.297], [3.641, 4.207, -8.263], [1.161, 4.315, -8.21], [0.123, 0.228, -8.301], [3.868, 1.002, -8.156], [1.442, 1.095, -8.084], [4.942, 3.445, -8.113], [2.339, 3.369, -8.017], [3.761, 5.329, -7.057], [1.252, 5.357, -7.038], [5.066, 6.254, -7.052], [2.539, 6.228, -7.043], [1.275, 1.775, -6.786], [3.787, 1.792, -6.855], [2.497, 2.65, -6.76], [5.029, 2.645, -6.842], [2.525, 7.094, -5.697], [1.257, 4.475, -5.684], [3.78, 0.86, -5.661], [2.519, 3.586, -5.622], [3.78, 4.467, -5.688], [5.035, 7.095, -5.695], [1.259, 0.851, -5.63], [5.038, 3.58, -5.653], [1.26, 5.351, -4.418], [3.781, 5.35, -4.422], [3.777, 1.771, -4.403], [2.522, 6.226, -4.421], [1.256, 1.77, -4.391], [5.033, 2.673, -4.395], [5.036, 6.226, -4.419], [2.519, 2.676, -4.384], [0.0, 0.0, -3.147], [3.777, 4.451, -3.147], [0.0, 3.561, -3.147], [3.777, 0.89, -3.147], [2.518, 0.0, -3.147], [1.259, 4.451, -3.147], [2.518, 3.561, -3.147], [1.259, 0.89, -3.147], [1.259, 1.78, -1.888], [0.0, 6.231, -1.888], [1.259, 5.341, -1.888], [0.0, 2.67, -1.888], [3.777, 1.78, -1.888], [2.518, 6.231, -1.888], [3.777, 5.341, -1.888], [2.518, 2.67, -1.888], [2.518, 3.561, -0.629], [1.259, 0.89, -0.629], [2.518, 0.0, -0.629], [1.259, 4.451, -0.629], [0.0, 3.561, -0.629], [3.777, 0.89, -0.629], [0.0, 0.0, -0.629], [3.777, 4.451, -0.629], [3.777, 5.341, 0.629], [2.518, 2.67, 0.629], [3.777, 1.78, 0.629], [2.518, 6.231, 0.629], [1.259, 5.341, 0.629], [0.0, 2.67, 0.629], [1.259, 1.78, 0.629], [0.0, 6.231, 0.629], [0.0, 0.0, 1.888], [3.777, 4.451, 1.888], [0.0, 3.561, 1.888], [3.777, 0.89, 1.888], [2.518, 0.0, 1.888], [1.259, 4.451, 1.888], [2.518, 3.561, 1.888], [1.259, 0.89, 1.888], [1.259, 1.78, 3.147], [0.0, 6.231, 3.147], [1.259, 5.341, 3.147], [0.0, 2.67, 3.147], [3.777, 1.78, 3.147], [2.518, 6.231, 3.147], [3.777, 5.341, 3.147], [2.518, 2.67, 3.147], [1.26, 4.45, 4.403], [2.515, 0.0, 4.401], [5.03, 0.001, 4.401], [3.772, 0.895, 4.41], [3.777, 4.451, 4.401], [5.036, 3.56, 4.408], [2.518, 3.558, 4.408], [1.255, 0.888, 4.409], [2.516, 6.236, 5.649], [5.039, 6.237, 5.653], [1.26, 5.335, 5.657], [3.781, 1.787, 5.675], [3.778, 5.339, 5.652], [0.008, 2.666, 5.672], [2.517, 2.665, 5.671], [1.261, 1.779, 5.682], [5.037, 7.141, 6.909], [2.52, 0.015, 6.901], [3.776, 0.905, 6.93], [3.782, 4.426, 6.89], [1.263, 4.44, 6.917], [2.514, 3.546, 6.934], [5.044, 3.545, 6.944], [1.257, 0.903, 6.956], [2.518, 6.225, 8.099], [3.804, 5.354, 8.104], [5.038, 6.23, 8.115], [1.264, 5.363, 8.123], [3.768, 1.797, 8.238], [2.525, 2.673, 8.242], [5.029, 2.662, 8.249], [1.259, 1.795, 8.309], [3.825, 4.456, 9.245], [2.518, 7.031, 9.352], [4.98, 7.046, 9.384], [3.743, 0.827, 9.431], [1.329, 4.572, 9.4], [1.236, 0.743, 9.547], [2.592, 3.695, 9.471], [0.04, 3.82, 9.716], [2.68, 6.075, 10.42], [4.738, 6.318, 10.499], [1.516, 5.34, 10.558], [3.725, 1.328, 10.686], [1.21, 1.069, 10.889], [2.659, 3.316, 10.742], [0.099, 3.398, 10.964], [1.627, 2.56, 12.07], [4.567, 0.328, 12.08], [0.193, 4.631, 13.081], [2.484, 4.69, 13.158], [3.832, 5.87, 13.029], [3.906, 2.877, 14.027], [1.395, 6.56, 14.105], [3.956, 5.827, 15.055], [1.394, 3.783, 15.188], [0.156, 1.227, 15.164], [2.631, 1.222, 15.201], [3.918, 2.978, 16.337], [1.383, 6.601, 16.392], [2.664, 4.786, 17.52], [0.141, 4.781, 17.522], [3.914, 0.373, 17.528], [1.4, 2.046, 17.56], [1.408, 6.554, 18.7], [3.921, 2.992, 18.657], [0.146, 1.225, 19.865], [2.659, 1.22, 19.867], [1.399, 3.926, 19.867], [3.919, 5.61, 19.832], [3.922, 3.069, 20.974], [1.389, 6.509, 21.004]]}}], "notes_on_the_results": {"notes": ["in cell 1 some or most of the terminating atoms have left the carbon, so the face is no longer as it's named", "the search could add or remove atoms at the chemical potentials given, as if from a reservoir, and the interface energy includes what that gained; had the two crystals been their only source, with pure elements left over, the same cells would give −2.48 J/m², or less if those elements reacted in turn"]}, "run_times": ["structure search with the learned potential PET-MAD (170 atoms): 1,369 s on 16 vCPUs (AMD EPYC).", "r²SCAN relaxation in our DFT code (170 atoms): 272 s on 16 vCPUs (AMD EPYC).", "r²SCAN single point in our DFT code (170 atoms): 800 s on 16 vCPUs (AMD EPYC)."]}